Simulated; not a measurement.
{"formula": "Na4TbY3S8", "space_group": "R-3m", "property": "effective masses", "method": {"name": "r²SCAN without spin–orbit coupling or phonons, as the bare bands' conductivity masses, averaged over each edge's carriers at 300 K", "program": "Our DFT code and BoltzTraP2 26.3.1", "known_error": "We have no test with 4f electrons in the core, and in our tests against HSE06 with spin–orbit coupling, r²SCAN's mean masses were 8% off for the electrons of 12 semiconductors and 13% off for the holes of nine, which were mostly too light."}, "notes": ["A carrier's mass is the harmonic mean over directions.", "The distance to the next band is the least at one k-point, among the states within 0.1 eV of the edge.", "Real 4f levels, which are left out, can lie within the gap, and then take the place of a band edge.", "Spin–orbit coupling splits a degenerate valence top, and can make the holes' density-of-states mass lighter.", "The calculated cell is nearly 4 copies of a smaller one. That folds the bands, so the next band can be the same one, brought from another wavevector.", "The remaining notes are on the crystal's structure and ground state.", "Tb is calculated as trivalent, with its 4f electrons held in the core, so their moment and levels are left out. Its PAW file is pslibrary's, regenerated with an added f projector that was set by agreement with VASP.", "The gap in r²SCAN is usually too narrow, but the 4f levels that are left out, above all Pr's and Tb's, can really lie inside a wide gap, and make the real one narrower still."], "values": {"electron_mass_mₑ": 0.57, "electron_masses_by_direction_mₑ": {"in the ab plane": 0.51, "along c": 0.73}, "electron_density_of_states_mass_mₑ": 1.4, "effective_density_of_conduction_states_at_300_K_per_cm3": 4.1e+19, "distance_to_the_next_conduction_band_eV": 0.0, "hole_mass_mₑ": 1.1, "hole_masses_by_direction_mₑ": {"in the ab plane": 0.91, "along c": 2.1}, "hole_density_of_states_mass_mₑ": 2.2, "effective_density_of_valence_states_at_300_K_per_cm3": 8.4e+19, "distance_to_the_next_valence_band_eV": 0.0}, "structure": {"cell": {"a": 7.959, "c": 19.86}, "sites": [["Na", "3a", 0, 0, 0], ["Na", "9e", 0.5, 0, 0], ["Tb", "3b", 0, 0, 0.5], ["Y", "9d", 0.5, 0, 0.5], ["S", "6c", 0, 0, 0.2428], ["S", "18h", 0.1663, 0.8337, 0.0904]], "relaxed_in": "r²SCAN", "starting_structure": "a calculated one from the Alexandria database"}, "ground_state": {"method": "r²SCAN", "program": "our DFT code", "energy_above_hull_meV_per_atom": 0, "magnetic_order_without_4f_moments": "none"}, "notes_on_the_results": {"notes": ["Three bands meet at the conduction bottom, to within 5 meV.", "Two bands meet at the valence top, to within 5 meV."]}, "run_times": {"this_property": ["Our DFT code, r²SCAN single point with band energies (16 atoms, 3×3×3 k-mesh, bands at 28 k-points): 18 s on 4 vCPUs (Intel Xeon).", "Our DFT code, r²SCAN single point with band energies, 5 runs (16 atoms, 3×3×3 k-mesh): from 6 s (bands at 163 k-points) to 39 s (bands at 320 k-points) on 16 vCPUs, summing to 95 s.", "BoltzTraP2, band interpolation and Boltzmann transport (16 atoms, 6 bands, 607 irreducible k-points): 25 s on 4 vCPUs (AMD EPYC).", "Together these used 28 vCPU-minutes."]}}